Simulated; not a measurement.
{"formula": "Li8ThO6", "space_group": "R-3", "property": "relaxed structure and formation energy", "method": {"name": "r²SCAN", "program": "our DFT code", "known_error": "On oxides and halides in our tests, it missed measured formation enthalpies by 0.07 eV per atom and volumes by 1% on average. Its competing phases and elements may have used any of our builds. Put on one zero, their energies agreed within 0.13 meV per atom in nine of ten, but about one magnetic run in fifty ended in another state."}, "notes": ["A learned potential took the relaxation's first steps, and DFT finished it. No distortion of lower symmetry was looked for, except any that an order of spins or orbitals brings, so the crystal may be unstable against one.", "The values with spin–orbit coupling rest on a further run, with no atom moved. All the others leave it out. In our tests on ThN and ThTe, the coupling raised the formation energy by 0.01 eV per atom in our DFT code, but by 0.06 and 0.03 in VASP.", "The hull is built from a list of measured and predicted phases of these elements, in the same method. Most of those were relaxed by a learned potential and then loosely by DFT, which in a few left the potential's cell as it was.", "In our tests the cohesive energies of Th to Cm missed by up to 1 eV per atom.", "A label such as Li1 counts that element's sites, in the structure's order.", "The formation energy is relative to bcc Li, fcc Th and O₂ molecules.", "Our list of phases has no other structure of this formula, so none was compared.", "Thorium has no stable isotope, so this crystal is radioactive.", "The gap in r²SCAN is typically 20 to 30% too narrow, by our tests.", "With spin–orbit coupling a gap in r²SCAN is usually too narrow, so it needn't be nearer the real one than the gap without."], "values": {"formation_energy_eV_per_atom": -2.366, "energy_above_hull_meV_per_atom": 59, "cohesive_energy_eV_per_atom": 4.74, "band_gap_eV": 5.12, "gap_is_direct": false, "least_direct_gap_eV": 5.42, "density_g_per_cm3": 4.18, "volume_Å3_per_atom": 10.16, "magnetic_order": "none", "formation_energy_with_spin_orbit_eV_per_atom": -2.367, "band_gap_with_spin_orbit_eV": 4.97, "least_direct_gap_with_spin_orbit_eV": 5.28, "dimensions_of_bonding": 3, "is_polar": false, "nearest_neighbours_Å": {"Li–O": 1.89, "Th–O": 2.32}, "neighbours": {"Li1": "3 O at 2.01 Å [LiO₃, with angles of 104°]", "Li2": "4 O at 1.89 to 2.07 Å [LiO₄ tetrahedron, angles 99 to 126°]", "Th": "6 O at 2.32 Å [ThO₆ octahedron, angles 85 to 95°]", "O": "5 Li at 1.89 to 2.07 Å and 1 Th at 2.32 Å"}, "shortest_distances_of_other_pairs_Å": {"Li–Li": 2.33, "Li–Th": 2.95}, "lowest_mixture_of_other_formulas": [{"formula": "Li2O", "space_group": "Fm-3m", "share_of_atoms": 0.8, "formation_energy_eV_per_atom": -1.982, "structure_is_from": "the Materials Project"}, {"formula": "ThO2", "space_group": "Fm-3m", "share_of_atoms": 0.2, "formation_energy_eV_per_atom": -4.194, "structure_is_from": "the Materials Project"}], "energy_above_that_mixture_meV_per_atom": 59}, "structure": {"cell": {"a": 5.653, "c": 16.527}, "sites": [["Li", "6c", 0, 0, 0.3717], ["Li", "18f", 0.0206, 0.3044, 0.2074], ["Th", "3a", 0, 0, 0], ["O", "18f", 0.0032, 0.3592, 0.7551]], "relaxed_in": "r²SCAN", "before_relaxation": {"source": "a calculated one from the Alexandria database", "space_group": "R-3", "cell": {"a": 5.725, "c": 16.622}, "sites": [["Li", "6c", 0, 0, 0.367], ["Li", "18f", 0.0207, 0.3057, 0.2081], ["Th", "3a", 0, 0, 0], ["O", "18f", 0.0052, 0.3592, 0.754]]}}, "notes_on_the_results": {"notes": ["Through its 3 O, Li1 shares edges with 3 Li, and corners with 6 Li (Li–O–Li 117 to 165°) and 3 Th. Through its 4 O, Li2 shares edges with 4 Li and 1 Th, and corners with 8 Li (Li–O–Li 94 to 165°) and 2 Th. Through its 6 O, Th shares edges with 6 Li, and corners with 18 Li.", "The relaxed crystal is itself among the listed phases, one built by analogy with a form of Li₈CeO₆.", "No moments survive from a start with parallel spins.", "The band gap is indirect, from the zone-boundary point k = (0.5, 0, 0.5) to Γ. The least direct gap lies at Γ. Here k is in the reciprocal axes of the conventional cell."]}, "run_times": {"relaxation_and_ground_state": ["The learned potential PET-MAD, first guess at the structure, which DFT may not use (15 atoms): 9 s on 4 vCPUs (AMD EPYC).", "Our DFT code, r²SCAN single point, 3 runs (15 atoms): from 6 s (50 k-points) to 11 s (320 k-points) on 4 vCPUs (Intel Xeon), summing to 27 s.", "Our DFT code, r²SCAN relaxation (15 atoms, 4×4×4 k-mesh, 6 steps): 16 s on 4 vCPUs (Intel Xeon).", "Our DFT code, r²SCAN single point with band energies (15 atoms, 4×4×4 k-mesh, bands at 89 k-points): 5 s on 16 vCPUs (Intel Xeon).", "Our DFT code, r²SCAN single point with band energies (15 atoms, 4×4×4 k-mesh, bands at 31 k-points): 12 s on 4 vCPUs (Intel Xeon).", "Our DFT code, r²SCAN+SOC single point with band energies, 2 runs (15 atoms, 50 k-points): 6 s (with a search for the band edges over many further k-points) and 10 s (bands at 10 k-points) on 16 vCPUs (Intel Xeon).", "Together these used 9.9 vCPU-minutes."]}}